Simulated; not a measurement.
{"formula": "CaRuIrC2", "space_group": "I-4m2", "property": "optical response and colour of a metal", "method": {"name": "r²SCAN", "program": "dft", "known_error": "In our tests on 21 metals, its reflectance near 633 nm missed the measured one by 4 percentage points in the median, but by 19 to 28 in copper, TiN and AuAl₂, and in an earlier test by 38 in VN."}, "notes": ["The spectrum is that of independent particles, without local fields or spin–orbit coupling. The free electrons' damping isn't calculated, but taken as 0.1 eV. The transitions between bands are smeared by 0.1 eV, and their lifetimes, which would smooth peaks and dips, are left out.", "A reflectance is a flat surface's at normal incidence, and the colour is that of its mirror reflection in daylight. They and ε are means over polarisations. The film is free-standing and has that mean ε, and the sunlight is AM1.5G. The sphere is far smaller than the wavelength, and a value for a range is a mean over photon energy. The dip is the lowest clear local minimum from 390 to 750 nm, and its place is only rough.", "The lowest plasmon is taken as the first energy at which ε₁ rises through zero with an ε₂ under 2, or under 5 if that zero is sharp. The strongest peak of energy loss can lie far higher. Over 8 eV ε₁ often grazes zero, so the plasmon can be many eV wide, and another zero could have counted. Its energy hasn't been tested against measurement."], "values": {"unscreened_plasma_energy_of_free_electrons_eV": 3.87, "least_unscreened_plasma_energy_over_polarisations_eV": 3.64, "polarisation_of_plasmon_and_onset": "none, as they are those of the mean ε", "lowest_plasmon_eV": 13.18, "interband_onset_eV": null, "reflectance_percent": {"450 nm": 33, "550 nm": 39, "633 nm": 39, "650 nm": 38}, "permittivity_at_633_nm": {"ε1": 7.9, "ε2": 13}, "dip_in_reflectance": {"wavelength_nm": 420, "reflectance_percent": 31}, "interband_ε2": {"0.5 eV": 12, "0.75 eV": 11, "1 eV": 12, "1.25 eV": 11, "1.5 eV": 9.7, "2 eV": 13, "3 eV": 8.8, "5 eV": 6.6}, "colour_CIELAB": {"L*": 69, "a*": -3, "b*": 7, "C*": 7}, "sunlight_absorbed_by_an_opaque_piece_percent": 58, "daylight_through_a_10_nm_film_percent": 34, "width_of_hyperbolic_range_eV": 0.0, "absorption_of_a_small_sphere_in_water_um2_per_um3": {"400 to 700 nm": 13, "700 to 1350 nm": 9.0}, "mean_interband_ε2_from_800_to_2500_nm": 11}, "structure": {"cell": {"a": 3.753, "c": 10.117}, "sites": [["Ca", "2a", 0, 0, 0], ["Ru", "2c", 0, 0.5, 0.25], ["Ir", "2d", 0, 0.5, 0.75], ["C", "4e", 0, 0, 0.3386]], "relaxed_in": "r²SCAN", "starting_structure": "a guess, made by putting other elements into a structure that a learned potential had relaxed, and scaling its cell"}, "ground_state": {"method": "r²SCAN", "program": "dft", "energy_above_hull_meV_per_atom": 369, "magnetic_order": "none"}, "notes_on_the_results": {"notes": ["The free electrons' plasma energy is 3.87 eV (4.0 across c and 3.6 along c). The mean ε₁ first rises through zero at 0.94 eV, but with an ε₂ of 13 that is too damped to count as a plasmon. The lowest zero that is sharp, or has little loss, is the plasmon at 13.18 eV.", "Up to 8 eV, the mean ε₂ of the transitions between bands has local peaks of 12 at 0.6 eV, 13 at 2.0 eV, 13 at 4.2 eV and 11 at 6.1 eV. It is already over 1 at 0.3 eV, the lowest energy that is looked at, so no onset is given. A clear window, in which it stays under 1 just above the plasmon, is looked for only where the plasmon lies under 5 eV.", "At 633 nm, by axis, ε is 8.7 + 17i across c and 6.2 + 4.5i along c. Depending on the polarisation, it reflects 46% across c and 24% along c, a contrast of 22 points.", "Between 0.5 and 5 eV, a small sphere of it in water absorbs with its most prominent peak at 2.64 eV, where its cross-section for each volume is 19 μm² per μm³ and ε is 1.7 + 5.3i for the polarisation that absorbs most. By 5 eV that cross-section has risen further, to 49. The sphere's plasmon needs ε₁ near −3.5 and a small ε₂.", "From 6.06 eV to 8 eV, the highest that is looked at, ε₁ is negative for one polarisation and positive for another, and that is the widest of several such stretches. But to count as hyperbolic it has to be larger in size than ε₂ in both, and no such range is 0.05 eV wide. Within that stretch it comes nearest at 6.56 eV, where ε is −4.7 + 7.4i across c and 4.3 + 4.8i along c."]}, "run_times": {"this_property": ["r²SCAN single point with independent-particle optics (5 atoms, 864 k-points, 65 bands, k·p interpolation between the k-points): 47 s on 4 vCPUs (AMD EPYC)."]}}